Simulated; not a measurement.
{"formula": "Ca2Al2Sn2O9", "space_group": "Pbcn", "property": "point defect", "of": {"defect": "interstitial H"}, "method": {"name": "r²SCAN supercell at one k-point, searched from several starting structures in PBEsol, corrected for its size, and set against HSE06's band edges", "program": "VASP 6.6.1, with our DFT code for the band edges and the permittivity, and pydefect 0.10.1 for the correction", "known_error": "Hydrogen's levels were 0.07 eV from measured ones on average in eight semiconductors, though in wide gaps it came out deep where a shallow state is also seen; formation energies were 0.5 eV off for Schottky and Frenkel pairs, nearly all in halides, and a like calculation of neutral oxygen vacancies was 0.8 eV off."}, "notes": ["Charges from +1 to −1 were calculated, in a supercell of 120 atoms whose images lie 10.5 Å apart. There, at one mean-value k-point, away from Γ, VASP relaxed eleven defect structures with PBEsol, and then, with r²SCAN, the best at each charge that the defect held. A relaxation stops, often at its first step in the second functional, once it is predicted to gain under 4 meV more in the first or 8 meV in the second, and that gain is counted. One that runs out of steps may have up to 50 meV left. The size correction (after Kumagai and Oba) uses a static permittivity of 9.0 to 9.9 by axis.", "Only its likeliest places were calculated, so a lower one may have been missed. Only the nearest neighbours are listed, so longer bonds may be left out. HSE06 often makes so wide a gap too narrow, by a few tenths of an eV or, in the widest, by over 2 eV, so levels may lie further from one edge or both than is given, and one just inside the true gap may be missed. The edges' error also passes into the formation energies of charged states, and of those with a shallow or localised carrier.", "The remaining notes are on the crystal's structure and ground state.", "The gap in r²SCAN is typically 20 to 30% too narrow, by our tests."], "caution": "Some of these results are doubtful; see the notes after them.", "structure": {"cell": {"a": 8.995, "b": 5.5, "c": 14.914}, "sites": [["Ca", "8d", 0.0669, 0.1376, 0.1459], ["Al", "8d", 0.1568, 0.3093, 0.5286], ["Sn", "8d", 0.1554, 0.3661, 0.834], ["O", "4c", 0, 0.4732, 0.25], ["O", "8d", 0.0146, 0.2279, 0.9259], ["O", "8d", 0.1618, 0.3089, 0.4095], ["O", "8d", 0.1674, 0.0353, 0.7723], ["O", "8d", 0.2271, 0.4199, 0.0717]], "relaxed_in": "r²SCAN", "starting_structure": "a measured one from the Crystallography Open Database"}, "values": {"host_band_gap_eV": 4.84, "stable_charges": [1, -1], "further_charges_may_be_stable": true, "transition_levels": [{"charges": "+1/-1", "above_valence_band_eV": 4.62, "below_conduction_band_eV": 0.21}], "formation_energy_with_fermi_level_at_valence_band_top_eV": {"+1": -2.24, "-1": 7.0}, "formation_energy_with_fermi_level_in_mid_gap_eV": 0.18, "growth_for_these_energies": {"favours_the_defect": "most", "chemical_potentials_from_elements_at_0_K_eV": {"H": -0.71}, "in_equilibrium_with": ["H₂ gas at 1000 K and 1 bar"]}}, "ground_state": {"method": "r²SCAN", "program": "our DFT code", "energy_above_hull_meV_per_atom": 0, "magnetic_order": "none"}, "notes_on_the_results": {"notes": ["Aligned by the mean electrostatic potential, HSE06's valence-band top lies 0.83 eV below r²SCAN's, and its conduction-band bottom 0.21 eV above r²SCAN's, whose gap is 3.79 eV with the supercell's settings. These values leave out spin–orbit coupling, which hardly changes the ground state's gap. Unless it is said below, a deep level stays put while those edges move, so its depth changes by that edge's shift.", "The level (+1/−1) is where those two charges cross, but the charge 0 may be stable between them, since not every starting structure settled in the search for a distortion that traps its electron. The charge of −1 may not be stable at all, since the state at a charge of 0 may lie lower.", "At a charge of +1, it has 1 O at 0.98 Å. At a charge of −1, it has 1 Sn at 1.81 Å, 1 Al at 2.19 Å and 1 Ca at 2.26 Å, and one O atom has moved 0.7 Å away from it.", "Not every starting structure settled in the search for a distortion that traps an electron at a charge of +1, so a lower state at a charge of 0 may have been missed.", "These further numbers aren't settled. By r²SCAN's own states, at +1, 0 and −1, (+1/0) lies 0.80 eV inside the conduction band. At a charge of 0 the search for a trapped electron found one that is bound by 0.77 eV, but without the electron that structure relaxes in PBEsol to 0.14 eV below the counted one at +1. The distortion that traps the electron costs 1.38 eV, so that its light would peak at 2.68 eV.", "H₂ is taken as no richer than at 1000 K and 1 bar, and all else is at 0 K. Steam and hydrogen's other gaseous compounds are counted only as solids at 0 K, so in a crystal that hydrogen reduces easily the true formation energy is higher. With the Fermi level less than 2.24 eV above the valence-band top its energy is below zero, so it would form until it had pushed the Fermi level back."]}, "run_times": {"this_property": ["Our DFT code, HSE06 single point with band energies (60 atoms, 8 k-points, bands at 1 k-point): 2.9 min on 32 vCPUs (Intel Xeon).", "Our DFT code, r²SCAN single point with band energies (60 atoms, 30 k-points, bands at 4 k-points): 17 s on 16 vCPUs (Intel Xeon).", "Our DFT code, r²SCAN DFPT Γ-point phonons, permittivity and Born charges with their ground state (60 atoms, 12 k-points, further k-points of its own for the field's response): 10 s on one H100 GPU.", "pydefect, finite-size charge corrections, 17 runs: 2 to 5 s each on 4 vCPUs (AMD EPYC), summing to 46 s.", "Its runs, timed or not, include those on the perfect crystal, and any on an element, but not those behind its hull of competing phases."]}}